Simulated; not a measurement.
{"formula": "ZnCl2", "space_group": "P4_2/nmc", "property": "Seebeck coefficient against doping and temperature", "of": {"carriers": "electrons"}, "method": {"name": "Boltzmann equation at a constant relaxation time, on HSE06's bands with spin–orbit coupling, as our own script fitted them to its levels and r²SCAN's", "program": "The DFT code and BoltzTraP2 26.3.1", "known_error": "In our only tests with gaps over 1 eV in r²SCAN, on three oxides and TiCoSb, whose gaps reach 2.2 eV, it fell short of all 14 measured coefficients, typically by a third. Our checks add no k-points between the lines that a note describes, so a value can occasionally be off by several times what they show, above all where many bands cross near an edge, as in a supercell."}, "notes": ["Each mass is that of one parabolic band with as many electrons and the same conductivity or Seebeck coefficient.", "The values without an axis are for grains of all orientations side by side.", "While one sign of carrier conducts, the coefficient depends on how the relaxation time changes with energy, and not on its length. The second set of values has scattering in proportion to the density of states, which in doped crystals missed measurements by more, nearly always falling short, and sometimes had the wrong sign.", "The highest power factor is sought among the dopings of 10¹⁷ to 10²¹ per cm³ that give the coefficient the carriers' own sign, and leave the Fermi level within 0.5 eV of the gap.", "Doping only moves the Fermi level in the static crystal's bands, which is crude at 10²¹ per cm³. Phonon drag and polarons are left out, and whether the crystal can be so doped or so heated isn't calculated.", "The remaining notes are on the crystal's structure and ground state.", "The gap of a halide in r²SCAN+rVV10 is typically 25 to 35% too narrow, by our tests."], "caution": "Some of these results are doubtful; see the notes after them.", "structure": {"origin_choice": 2, "cell": {"a": 3.661, "c": 10.553}, "sites": [["Zn", "2a", 0.75, 0.25, 0.75], ["Cl", "4d", 0.25, 0.25, 0.1222]], "relaxed_in": "r²SCAN+rVV10", "starting_structure": "a calculated one from the Materials Project"}, "values": {"net_doping_per_cm3": [1e+18, 1e+19, 1e+20, 1e+21], "seebeck_coefficient_microvolt_per_K": {"300 K": [-368, -181, -54, null], "600 K": [-459, -265, -101, null], "900 K": [-513, -317, -139, null]}, "seebeck_coefficient_with_scattering_by_density_of_states_microvolt_per_K": {"300 K": [-323, -141, -31, null], "600 K": [-410, -218, -65, null], "900 K": [-461, -266, -95, null]}, "seebeck_coefficient_by_axis_microvolt_per_K": {"a": {"300 K": [-368, -181, -54, null], "600 K": [-459, -265, -101, null], "900 K": [-513, -317, -140, null]}, "c": {"300 K": [-368, -181, -53, null], "600 K": [-459, -265, -101, null], "900 K": [-512, -316, -139, null]}}, "conductivity_over_relaxation_time_1e18_per_ohm_m_s": {"300 K": [0.073, 0.72, 6.7, null], "600 K": [0.07, 0.7, 6.6, null], "900 K": [0.067, 0.67, 6.4, null]}, "conductivity_over_relaxation_time_by_axis_1e18_per_ohm_m_s": {"a": {"300 K": [0.076, 0.75, 7.0, null], "600 K": [0.073, 0.73, 6.9, null], "900 K": [0.07, 0.7, 6.7, null]}, "c": {"300 K": [0.067, 0.66, 6.1, null], "600 K": [0.064, 0.64, 6.0, null], "900 K": [0.061, 0.61, 5.8, null]}}, "fermi_level_above_the_conduction_band_bottom_eV": {"300 K": [-0.04, 0.03, 0.19, null], "600 K": [-0.15, -0.02, 0.18, null], "900 K": [-0.27, -0.08, 0.16, null]}, "conductivity_mass_in_electron_masses": {"300 K": [0.39, 0.39, 0.42, null], "600 K": [0.4, 0.4, 0.43, null], "900 K": [0.42, 0.42, 0.44, null]}, "seebeck_mass_in_electron_masses": {"300 K": [0.38, 0.38, 0.39, null], "600 K": [0.38, 0.38, 0.39, null], "900 K": [0.39, 0.39, 0.4, null]}, "highest_power_factor_over_relaxation_time_1e10_W_per_m_K2_s": {"300 K": 2.5, "600 K": 7.0, "900 K": 12}, "doping_at_that_power_factor_per_cm3": {"300 K": 2e+19, "600 K": 6e+19, "900 K": 1e+20}, "seebeck_coefficient_at_that_power_factor_microvolt_per_K": {"300 K": -133, "600 K": -133, "900 K": -137}, "gap_of_these_bands_eV": 5.37}, "ground_state": {"method": "r²SCAN+rVV10", "program": "dft", "energy_above_hull_meV_per_atom": 0, "magnetic_order": "none"}, "notes_on_the_results": {"notes": ["The bands are r²SCAN's, corrected by a fit to HSE06's own levels at 58 k-points. Near the edges the fit misses a point that is left out of it by about 3 meV, on average.", "The bands have a gap of 5.37 eV, against a gap of 4.45 eV in r²SCAN with spin–orbit coupling.", "Within 0.3 eV of their bottom, the conduction bands have minima at Γ (one valley).", "The sums count the calculated bands' states within 1.2 eV of the band edges, with BoltzTraP2's limit on the Fermi function's argument (fd._FD_XMAX) set to 60. For the second set, our script finds the mean squared velocity at each energy in bins of 0.005 meV, on up to eight randomly shifted k-meshes.", "BoltzTraP2 interpolated the bands from 514 k-points that symmetry leaves distinct, and misses further points near the edges by about 1 meV. The crystal's lattice planes lie up to 10.6 Å apart, so each k-point near a band edge was put on a line of 16 across the zone, at right angles to those planes. As a check, the sums were repeated with lines of half as many, and with a Fourier series that is smoother from one line to the next, each time with other random shifts. That changes the given tables of Seebeck coefficients and conductivities by 2% or less, with a coefficient's size taken as at least 86 μV/K and at most 500.", "A null Seebeck coefficient at one doping is where the Fermi level would lie over 0.5 eV beyond the gap, which wasn't calculated."]}, "run_times": {"this_property": ["r²SCAN single point, 2 runs (6 atoms): 6 s (100 k-points) and 8 s (256 k-points) on 4 vCPUs (AMD EPYC).", "r²SCAN single point with band energies, 2 runs (6 atoms, 100 k-points): 5 s (bands at 3 k-points) and 9 s (bands at 63 k-points) on 4 vCPUs (AMD EPYC).", "r²SCAN+SOC single point with band energies, 2 runs (6 atoms, 100 k-points): 6 s (bands at 90 k-points) and 11 s (bands at 40 k-points) on 16 vCPUs.", "r²SCAN+SOC single point with band energies, 3 runs (6 atoms, 100 k-points): from 11 s (bands at 4 k-points) to 21 s (bands at 21 k-points) on 4 vCPUs (Intel Xeon), summing to 44 s.", "Gaussian-process model of a hybrid's correction to the bands, 3 runs: 1 to 2 s each on 4 vCPUs (AMD EPYC), summing to 4 s.", "HSE06+SOC single point with band energies, 2 runs (6 atoms, 36 k-points, light settings): 23 s (bands at 20 k-points) and 86 s (bands at 28 k-points) on 16 vCPUs.", "r²SCAN+SOC single point with band energies, 2 runs (6 atoms, 100 k-points): 40 s (bands at 197 k-points) and 40 s (bands at 196 k-points) on 16 vCPUs (Intel Xeon).", "BoltzTraP2, band interpolation and Boltzmann transport, 3 runs (6 atoms, 10 bands): from 26 s (284 irreducible k-points) to 40 s (514 irreducible k-points) on 4 vCPUs (AMD EPYC), summing to 96 s.", "BoltzTraP2, band interpolation and search for valleys (6 atoms, 10 bands, 127 irreducible k-points): 4 s on 4 vCPUs (AMD EPYC).", "Together these used 67 vCPU-minutes."]}}